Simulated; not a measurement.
{"formula": "C20H24As2Cl2O4S4", "space_group": "P-1", "property": "electric field gradients and quadrupole couplings", "method": {"name": "r²SCAN+rVV10", "program": "dft", "known_error": "In our tests on 74 crystals, 83 quadrupole couplings of various elements lay typically 10% from the measured ones, and within 25% four times in five, though small ones can be far off."}, "notes": ["The gradients are for atoms at rest. Vzz is the tensor's principal value of largest size. A coupling is the size of eQVzz/h, for the isotope's tabulated quadrupole moment Q (Stone, IAEA, INDC(NDS)-0833, 2021). A site's number counts its element's sites in the structure's order.", "Our tests had no ²H. Where water or a CH₃, NH₃ or NH₄ group turns, a measured coupling is an average, and can be far smaller.", "The remaining notes are on the crystal's structure and ground state.", "In a crystal of molecules, the gap in r²SCAN+rVV10 was typically 35 to 45% narrower than by G₀W₀ in our tests."], "caution": "Some of these results are doubtful; see the notes after them.", "structure": {"cell": {"a": 8.255, "b": 9.249, "c": 9.591, "alpha": 117.61, "beta": 100.76, "gamma": 98.19}, "sites": [["C", "2i", 0.0156, 0.1775, 0.2722], ["C", "2i", 0.0516, 0.1258, 0.8979], ["C", "2i", 0.1045, 0.9761, 0.8383], ["C", "2i", 0.1193, 0.8808, 0.1605], ["C", "2i", 0.1862, 0.1845, 0.3282], ["C", "2i", 0.1736, 0.2904, 0.0265], ["C", "2i", 0.2381, 0.0344, 0.274], ["C", "2i", 0.3133, 0.3512, 0.4391], ["C", "2i", 0.3224, 0.8346, 0.8354], ["C", "2i", 0.4633, 0.9036, 0.2908], ["H", "2i", 0.0207, 0.7048, 0.6846], ["H", "2i", 0.1096, 0.3703, 0.1098], ["H", "2i", 0.1573, 0.7634, 0.1136], ["H", "2i", 0.2661, 0.4508, 0.4282], ["H", "2i", 0.2561, 0.7504, 0.8697], ["H", "2i", 0.2806, 0.2718, 0.0962], ["H", "2i", 0.2953, 0.7703, 0.7017], ["H", "2i", 0.3942, 0.8215, 0.3255], ["H", "2i", 0.4346, 0.3481, 0.4095], ["H", "2i", 0.4506, 0.8342, 0.1592], ["H", "2i", 0.4594, 0.8684, 0.8917], ["H", "2i", 0.4021, 0.0527, 0.6402], ["As", "2i", 0.1583, 0.2617, 0.6803], ["O", "2i", 0.2727, 0.9893, 0.8956], ["O", "2i", 0.4062, 0.0531, 0.3359], ["S", "2i", 0.2732, 0.4203, 0.9496], ["S", "2i", 0.3741, 0.4191, 0.6605], ["Cl", "2i", 0.0691, 0.6299, 0.3617]], "relaxed_in": "r²SCAN+rVV10", "starting_structure": "a measured one from the Crystallography Open Database"}, "values": {"sites": {"C1": {"Vzz_1e21_V_per_m2": 2.14, "asymmetry": 0.12}, "C2": {"Vzz_1e21_V_per_m2": 1.71, "asymmetry": 0.61}, "C3": {"Vzz_1e21_V_per_m2": -3.11, "asymmetry": 0.4}, "C4": {"Vzz_1e21_V_per_m2": 1.86, "asymmetry": 0.06}, "C5": {"Vzz_1e21_V_per_m2": 1.65, "asymmetry": 0.77}, "C6": {"Vzz_1e21_V_per_m2": 3.12, "asymmetry": 0.41}, "C7": {"Vzz_1e21_V_per_m2": -3.14, "asymmetry": 0.32}, "C8": {"Vzz_1e21_V_per_m2": 2.91, "asymmetry": 0.34}, "C9": {"Vzz_1e21_V_per_m2": 4.59, "asymmetry": 0.1}, "C10": {"Vzz_1e21_V_per_m2": 4.54, "asymmetry": 0.02}, "H1": {"Vzz_1e21_V_per_m2": 2.86, "asymmetry": 0.1, "isotope": "2H", "quadrupole_coupling_size_MHz": 0.198, "highest_NQR_line_MHz": 0.153}, "H2": {"Vzz_1e21_V_per_m2": 2.7, "asymmetry": 0.02, "isotope": "2H", "quadrupole_coupling_size_MHz": 0.186, "highest_NQR_line_MHz": 0.141}, "H3": {"Vzz_1e21_V_per_m2": 2.83, "asymmetry": 0.1, "isotope": "2H", "quadrupole_coupling_size_MHz": 0.196, "highest_NQR_line_MHz": 0.151}, "H4": {"Vzz_1e21_V_per_m2": 2.72, "asymmetry": 0.03, "isotope": "2H", "quadrupole_coupling_size_MHz": 0.188, "highest_NQR_line_MHz": 0.142}, "H5": {"Vzz_1e21_V_per_m2": 2.68, "asymmetry": 0.07, "isotope": "2H", "quadrupole_coupling_size_MHz": 0.185, "highest_NQR_line_MHz": 0.142}, "H6": {"Vzz_1e21_V_per_m2": 2.77, "asymmetry": 0.03, "isotope": "2H", "quadrupole_coupling_size_MHz": 0.191, "highest_NQR_line_MHz": 0.145}, "H7": {"Vzz_1e21_V_per_m2": 2.68, "asymmetry": 0.08, "isotope": "2H", "quadrupole_coupling_size_MHz": 0.185, "highest_NQR_line_MHz": 0.143}, "H8": {"Vzz_1e21_V_per_m2": 2.67, "asymmetry": 0.08, "isotope": "2H", "quadrupole_coupling_size_MHz": 0.184, "highest_NQR_line_MHz": 0.142}, "H9": {"Vzz_1e21_V_per_m2": 2.74, "asymmetry": 0.04, "isotope": "2H", "quadrupole_coupling_size_MHz": 0.189, "highest_NQR_line_MHz": 0.144}, "H10": {"Vzz_1e21_V_per_m2": 2.69, "asymmetry": 0.08, "isotope": "2H", "quadrupole_coupling_size_MHz": 0.186, "highest_NQR_line_MHz": 0.143}, "H11": {"Vzz_1e21_V_per_m2": 2.73, "asymmetry": 0.1, "isotope": "2H", "quadrupole_coupling_size_MHz": 0.189, "highest_NQR_line_MHz": 0.146}, "H12": {"Vzz_1e21_V_per_m2": 2.79, "asymmetry": 0.1, "isotope": "2H", "quadrupole_coupling_size_MHz": 0.193, "highest_NQR_line_MHz": 0.149}, "As": {"Vzz_1e21_V_per_m2": -21.1, "asymmetry": 0.93, "isotope": "75As", "quadrupole_coupling_size_MHz": 159, "highest_NQR_line_MHz": 90.3}, "O1": {"Vzz_1e21_V_per_m2": 17.4, "asymmetry": 0.75, "isotope": "17O", "quadrupole_coupling_size_MHz": 10.8, "highest_NQR_line_MHz": 2.98}, "O2": {"Vzz_1e21_V_per_m2": 17.5, "asymmetry": 0.7, "isotope": "17O", "quadrupole_coupling_size_MHz": 10.8, "highest_NQR_line_MHz": 3.01}, "S1": {"Vzz_1e21_V_per_m2": -20.8, "asymmetry": 0.69, "isotope": "33S", "quadrupole_coupling_size_MHz": 35.0, "highest_NQR_line_MHz": 18.8}, "S2": {"Vzz_1e21_V_per_m2": -21.9, "asymmetry": 0.64, "isotope": "33S", "quadrupole_coupling_size_MHz": 36.7, "highest_NQR_line_MHz": 19.5}, "Cl": {"Vzz_1e21_V_per_m2": 21.4, "asymmetry": 0.06, "Vzz_axis": "towards a neighbouring As", "isotope": "35Cl", "quadrupole_coupling_size_MHz": 42.2, "highest_NQR_line_MHz": 21.1}}}, "ground_state": {"method": "r²SCAN+rVV10", "program": "dft", "energy_above_hull_meV_per_atom": 181, "magnetic_order": "none"}, "notes_on_the_results": {"notes": ["By Löwdin's projections, Cl's p orbital along the axis of Vzz holds 1.52 electrons, and the two across it 1.94 each on average. These counts move charge from anions to cations, so they compare only between sites with like neighbours, and to about 0.03 electron. In our tests such counts followed large changes of a gradient, but not always those of about 10%.", "Where the asymmetry is near 1, Vzz's sign and axis say little."]}, "run_times": {"this_property": ["r²SCAN+rVV10 single point with electric field gradients (56 atoms, 80 k-points): 26 s on 16 vCPUs (AMD EPYC).", "r²SCAN+rVV10 single point (56 atoms, 80 k-points): 45 s on 16 vCPUs (AMD EPYC).", "Together these used 19 vCPU-minutes."]}}